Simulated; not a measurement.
{"material": "amorphous As₃₉Te₃₃Se₂₈", "nominal_atomic_percent": {"As": 39.0, "Se": 28.0, "Te": 33.0}, "how_its_cells_were_made": "A learned potential (a NEP) cooled 6 melts of about 100 atoms (starting temperature 1200 K) at 0.7 K/ps, under 0.3 GPa, and another, PET-MAD, annealed them. VASP, in r²SCAN+rVV10 without spin, then relaxed each glass's atoms and volume at 0 K. The melts were cooled under a load, which was chosen to bring six trial glasses near their measured densities. So fast a quench leaves more disorder than a real glass has, and the composition may really crystallise or unmix.", "cell": "Number 2 of 6. One cell's values scatter about the glass's.", "atoms_in_the_cell": {"As": 40, "Se": 29, "Te": 34}, "structure": {"method": "A learned potential's quench, last relaxed in r²SCAN+rVV10 by our DFT code.", "cubic_cell_side_angstrom": 14.707, "positions_angstrom": {"As": [[2.61, 10.97, 5.96], [8.23, 1.23, 10.2], [1.57, 4.35, 9.98], [5.89, 12.16, 1.2], [7.62, 5.78, 3.13], [2.85, 3.61, 7.92], [4.93, 13.85, 13.41], [2.32, 0.24, 5.6], [13.22, 9.14, 9.48], [7.04, 9.0, 14.11], [3.24, 4.68, 13.28], [2.02, 2.03, 10.84], [13.51, 11.63, 4.62], [8.53, 12.0, 12.77], [8.94, 4.96, 8.91], [14.31, 6.54, 3.37], [10.91, 11.02, 12.44], [11.17, 13.09, 2.48], [10.22, 14.57, 14.21], [3.09, 7.12, 6.15], [11.31, 3.81, 0.23], [10.93, 7.31, 11.93], [1.87, 9.53, 9.75], [10.07, 5.9, 0.78], [2.23, 10.51, 1.64], [12.27, 5.42, 5.79], [10.42, 3.67, 12.56], [5.2, 9.45, 8.76], [10.09, 5.79, 3.3], [13.13, 0.94, 10.05], [10.01, 8.65, 9.95], [3.9, 12.52, 4.55], [0.34, 1.77, 5.82], [4.51, 1.27, 0.03], [6.58, 0.03, 4.73], [4.61, 6.23, 14.68], [9.99, 12.15, 6.05], [5.34, 13.33, 6.41], [1.33, 4.06, 5.99], [14.64, 9.23, 12.7]], "Se": [[4.32, 5.48, 7.43], [5.46, 7.51, 12.89], [7.11, 10.93, 8.64], [7.49, 10.01, 11.89], [2.73, 12.93, 13.8], [0.75, 2.14, 12.91], [9.3, 12.1, 3.75], [10.7, 8.99, 13.71], [11.94, 10.69, 6.22], [11.83, 0.98, 12.76], [7.58, 8.21, 2.65], [7.96, 4.66, 1.04], [0.63, 11.03, 11.2], [4.79, 0.76, 3.35], [5.07, 10.3, 14.58], [3.91, 0.27, 7.48], [12.54, 13.85, 4.31], [10.54, 0.66, 1.76], [12.81, 7.68, 4.95], [2.23, 8.84, 13.2], [3.5, 11.18, 9.02], [0.29, 9.4, 7.84], [13.32, 4.39, 3.86], [14.36, 7.54, 10.91], [11.64, 7.68, 8.38], [6.45, 14.25, 9.92], [0.61, 1.13, 9.04], [4.41, 14.39, 11.15], [12.09, 12.36, 13.99]], "Te": [[2.87, 13.16, 1.7], [8.58, 9.99, 6.69], [9.98, 8.38, 3.73], [8.47, 11.51, 0.63], [13.14, 7.28, 1.09], [8.21, 1.53, 13.56], [1.96, 3.43, 2.19], [13.66, 4.89, 14.47], [8.75, 0.01, 7.88], [12.34, 4.44, 10.86], [14.18, 14.62, 13.26], [8.83, 3.18, 5.27], [8.22, 5.58, 6.49], [7.84, 7.31, 9.36], [6.89, 3.47, 9.68], [14.24, 5.14, 7.53], [0.47, 1.32, 3.16], [3.65, 5.67, 10.87], [12.75, 13.41, 8.75], [6.78, 1.06, 1.29], [4.33, 3.78, 3.66], [0.87, 12.92, 6.57], [3.88, 6.56, 3.64], [5.72, 10.92, 3.59], [1.45, 9.66, 3.98], [8.88, 5.83, 12.48], [5.14, 2.93, 12.82], [12.55, 10.2, 2.4], [6.59, 1.99, 6.48], [14.45, 11.39, 0.75], [10.2, 13.02, 9.62], [11.37, 2.66, 9.0], [5.2, 8.73, 6.2], [2.31, 7.44, 0.67]]}}, "density": {"method": "The volume that VASP's r²SCAN+rVV10 gave after the learned potential's quench.", "known_error": "It was about 4% under the measured density in 32 chalcogenide glasses and films.", "g_per_cm3": 5.02}, "thermal_conductivity": {"method": "Calculated by the harmonic theory of Allen and Feldman, in r²SCAN+rVV10 without spin, by our plane-wave PAW DFT code. That relaxed the cell's atoms again at its volume, to 0.003 eV/Å, and found its force constants by perturbation theory, at 300 eV and Γ. They were interpolated to 4×4×4 wavevectors. The long-ranged forces of the Born charges are left out in this cell, where the filled and empty levels at that k-point, which may be a defect's, lie within 0.5 eV, and the levels there are smeared by 0.05 eV. A mode's diffusivity sums its couplings to the others by the heat flux, and we gave that sum's delta function a Gaussian's standard deviation of 0.32 meV, which is four spacings of the lower half of the modes. The modes have Bose–Einstein statistics, and the structure is frozen at every temperature. Anharmonicity, the long free paths of sound waves, any electrons' heat and a film's interfaces are left out.", "known_error": "It usually reads low, and it failed its check on changes. For about 35 chalcogenide glasses and films at room temperature, it gave a median of about 0.75 of the measured value, and 0.6 to 1.15 for eight in ten. Most bulk selenides read about 0.7, as did Ge₂Sb₂Te₅, the best-measured film, while one laboratory's films and two Te-rich glasses mostly read high. It followed the changes among bulk Ge–Ga–Se glasses, but among like tellurides it did worse than assuming none. Other temperatures are unchecked, and many such glasses soften or crystallise below 600 K.", "at_300_k_w_per_m_k": 0.138, "along_x_y_and_z_at_300_k_w_per_m_k": [0.138, 0.138, 0.138], "by_temperature_w_per_m_k": {"100 K": 0.129, "150 K": 0.134, "200 K": 0.136, "250 K": 0.137, "300 K": 0.138, "400 K": 0.139, "500 K": 0.139, "600 K": 0.139}}, "run_times": ["r²SCAN+rVV10 relaxation, perturbation theory and Allen–Feldman sums in our DFT code (103 atoms): 3,157 s on 16 vCPUs (AMD EPYC)."]}